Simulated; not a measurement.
{"series": "A molecule breaks one of a surface atom's bonds (the proton's relay: none; the surface: Si₀.₅Ge₀.₅(100)-(2×1), with one H on each dimer atom; the site: 2; the bond: to *Si (a back bond); the atom's end groups: H; the atom's bonds to the solid: 3)", "what_changes": "the etchant", "about": "These values are gathered from the members' own records, and the series may have further members that aren't given here. A pair of members is compared in the methods that have both. The methods disagree on it if two put it in opposite orders, each by more than any stated margin, and it's otherwise too close to tell if one is within that margin. Signs are counted likewise. A percentage is null where the mean size is within the margin. Agreement between methods doesn't show that they're right.", "quantities": [{"quantity": "the barrier from the lowest earlier minimum on the surface to the saddle, in eV", "methods_and_checks": [{"for": ["Cl₂", "F₂", "HCl", "H₂O₂"], "about": "Plane-wave PAW DFT on slabs in VASP 6.6.1, with no zero-point terms. A learned potential proposed the structures, r²SCAN+rVV10 converged them, and any other method is a single point on those. Where 17 saddles from the same search were set against experiments, mostly for small molecules on silicon and metals, r²SCAN+rVV10's energy from the gas was off by 0.38 eV on average (70% of their mean size), and too low in 16. Against seven measured activation energies of eliminations from silanes, halodisilanes and germanes in the gas, r²SCAN+rVV10 with zero-point terms was off by 0.18 eV on average (8%), and missed our mark on the changes between like reactions (0.28 eV off, or about 100% of their mean size). On those molecules ωB97M-V (7%) and CCSD(T) (5%) met our marks. The highest step of one atom's removal didn't predict the measured activation energies of eight whole etches of Si and SiO₂, and missed our mark. Three of those, all by halogens or their atoms, had a stage for which no path to a stable product was found, and the other five were off by 0.8 eV on average (about 80%). These checks, and any counts of repeated searches, are from calculations in our DFT code, another code. The quickest 26 of 28 steps that were searched afresh in both codes had the same sort of outcome, though in one a search found only a part of the path. Their r²SCAN+rVV10 barriers and other energies differed by a mean 0.018 eV (under 2%), and by at most 0.05 eV but for two reaction energies (0.13 and 0.28 eV), whose searches probably found different products. The other 2 weren't compared. RPBE has no dispersion term, so can put a state that dispersion binds, as it does a large adsorbed molecule, far too high. The methods' agreement is therefore also counted without it."}, {"for": ["HF", "H₂O"], "about": "Plane-wave PAW DFT on slabs in VASP 6.6.1, with no zero-point terms. A learned potential proposed the structures, r²SCAN+rVV10 converged them, and any other method is a single point on those. Where 17 saddles from the same search were set against experiments, mostly for small molecules on silicon and metals, r²SCAN+rVV10's energy from the gas was off by 0.38 eV on average (70% of their mean size), and too low in 16. Against seven measured activation energies of eliminations from silanes, halodisilanes and germanes in the gas, r²SCAN+rVV10 with zero-point terms was off by 0.18 eV on average (8%), and missed our mark on the changes between like reactions (0.28 eV off, or about 100% of their mean size). On those molecules ωB97M-V (7%) and CCSD(T) (5%) met our marks. The highest step of one atom's removal didn't predict the measured activation energies of eight whole etches of Si and SiO₂, and missed our mark. Three of those, all by halogens or their atoms, had a stage for which no path to a stable product was found, and the other five were off by 0.8 eV on average (about 80%). These checks, and any counts of repeated searches, are from calculations in our DFT code, another code. The quickest 26 of 28 steps that were searched afresh in both codes had the same sort of outcome, though in one a search found only a part of the path. Their r²SCAN+rVV10 barriers and other energies differed by a mean 0.018 eV (under 2%), and by at most 0.05 eV but for two reaction energies (0.13 and 0.28 eV), whose searches probably found different products. The other 2 weren't compared. RPBE has no dispersion term, so can put a state that dispersion binds, as it does a large adsorbed molecule, far too high. The methods' agreement is therefore also counted without it. A value “on a cluster” is a hybrid's on the slab, corrected to the named method on a cluster that is cut from it, and so isn't independent of that hybrid's."}], "members": [{"member": "Cl₂", "note": "No path was found. A search for the etchant's first reaction there has a record of its own."}, {"member": "F₂", "note": "No path was found. A search for the etchant's first reaction there has a record of its own."}, {"member": "HCl", "note": "No path was found."}, {"member": "HF", "note": "Its own record lists a doubt.", "r²SCAN+rVV10": 1.61, "HSE06-D3(BJ)": 1.79, "rev-vdW-DF2": 1.5, "RPBE": 1.66, "ωB97M-V on a cluster": 1.83}, {"member": "H₂O", "note": "Its own record lists a doubt.", "r²SCAN+rVV10": 1.55, "HSE06-D3(BJ)": 1.57, "rev-vdW-DF2": 1.46, "RPBE": 1.54, "ωB97M-V on a cluster": 1.66}, {"member": "H₂O₂", "note": "No path was found. A search for the etchant's first reaction there has a record of its own."}], "agreement": {"margin": 0.03, "all methods but RPBE and ωB97M-V on a cluster": {"on_each_member's_sign": {"agree": 2, "disagree": 0}, "on_each_pair's_order": {"agree": 1, "disagree": 0}}, "all methods": {"on_each_member's_sign": {"agree": 2, "disagree": 0}, "on_each_pair's_order": {"agree": 1, "disagree": 0}}, "HSE06-D3(BJ) against r²SCAN+rVV10": {"on_each_member's_sign": {"agree": 2, "disagree": 0}, "on_each_pair's_order": {"agree": 1, "disagree": 0}, "mean_difference": 0.1, "mean_absolute_difference_as_percent_of_the_mean_size": 6.3, "mean_absolute_difference_in_changes_between_members_as_percent_of_their_mean_size": 266.7}, "rev-vdW-DF2 against r²SCAN+rVV10": {"on_each_member's_sign": {"agree": 2, "disagree": 0}, "on_each_pair's_order": {"agree": 1, "disagree": 0}, "mean_difference": -0.1, "mean_absolute_difference_as_percent_of_the_mean_size": 6.3, "mean_absolute_difference_in_changes_between_members_as_percent_of_their_mean_size": 33.3}, "RPBE against r²SCAN+rVV10": {"on_each_member's_sign": {"agree": 2, "disagree": 0}, "on_each_pair's_order": {"agree": 1, "disagree": 0}, "mean_difference": 0.02, "mean_absolute_difference_as_percent_of_the_mean_size": 1.9, "mean_absolute_difference_in_changes_between_members_as_percent_of_their_mean_size": 100.0}, "ωB97M-V on a cluster against r²SCAN+rVV10": {"on_each_member's_sign": {"agree": 2, "disagree": 0}, "on_each_pair's_order": {"agree": 1, "disagree": 0}, "mean_difference": 0.165, "mean_absolute_difference_as_percent_of_the_mean_size": 10.4, "mean_absolute_difference_in_changes_between_members_as_percent_of_their_mean_size": 183.3}}}, {"quantity": "the largest rise on the whole way from the reactants to the products, any desorption included, in eV", "methods_and_checks": [{"for": ["Cl₂", "F₂", "HCl", "H₂O₂"], "about": "Plane-wave PAW DFT on slabs in VASP 6.6.1, with no zero-point terms. A learned potential proposed the structures, r²SCAN+rVV10 converged them, and any other method is a single point on those. Where 17 saddles from the same search were set against experiments, mostly for small molecules on silicon and metals, r²SCAN+rVV10's energy from the gas was off by 0.38 eV on average (70% of their mean size), and too low in 16. Against seven measured activation energies of eliminations from silanes, halodisilanes and germanes in the gas, r²SCAN+rVV10 with zero-point terms was off by 0.18 eV on average (8%), and missed our mark on the changes between like reactions (0.28 eV off, or about 100% of their mean size). On those molecules ωB97M-V (7%) and CCSD(T) (5%) met our marks. The highest step of one atom's removal didn't predict the measured activation energies of eight whole etches of Si and SiO₂, and missed our mark. Three of those, all by halogens or their atoms, had a stage for which no path to a stable product was found, and the other five were off by 0.8 eV on average (about 80%). These checks, and any counts of repeated searches, are from calculations in our DFT code, another code. The quickest 26 of 28 steps that were searched afresh in both codes had the same sort of outcome, though in one a search found only a part of the path. Their r²SCAN+rVV10 barriers and other energies differed by a mean 0.018 eV (under 2%), and by at most 0.05 eV but for two reaction energies (0.13 and 0.28 eV), whose searches probably found different products. The other 2 weren't compared. RPBE has no dispersion term, so can put a state that dispersion binds, as it does a large adsorbed molecule, far too high. The methods' agreement is therefore also counted without it."}, {"for": ["HF", "H₂O"], "about": "Plane-wave PAW DFT on slabs in VASP 6.6.1, with no zero-point terms. A learned potential proposed the structures, r²SCAN+rVV10 converged them, and any other method is a single point on those. Where 17 saddles from the same search were set against experiments, mostly for small molecules on silicon and metals, r²SCAN+rVV10's energy from the gas was off by 0.38 eV on average (70% of their mean size), and too low in 16. Against seven measured activation energies of eliminations from silanes, halodisilanes and germanes in the gas, r²SCAN+rVV10 with zero-point terms was off by 0.18 eV on average (8%), and missed our mark on the changes between like reactions (0.28 eV off, or about 100% of their mean size). On those molecules ωB97M-V (7%) and CCSD(T) (5%) met our marks. The highest step of one atom's removal didn't predict the measured activation energies of eight whole etches of Si and SiO₂, and missed our mark. Three of those, all by halogens or their atoms, had a stage for which no path to a stable product was found, and the other five were off by 0.8 eV on average (about 80%). These checks, and any counts of repeated searches, are from calculations in our DFT code, another code. The quickest 26 of 28 steps that were searched afresh in both codes had the same sort of outcome, though in one a search found only a part of the path. Their r²SCAN+rVV10 barriers and other energies differed by a mean 0.018 eV (under 2%), and by at most 0.05 eV but for two reaction energies (0.13 and 0.28 eV), whose searches probably found different products. The other 2 weren't compared. RPBE has no dispersion term, so can put a state that dispersion binds, as it does a large adsorbed molecule, far too high. The methods' agreement is therefore also counted without it. A value “on a cluster” is a hybrid's on the slab, corrected to the named method on a cluster that is cut from it, and so isn't independent of that hybrid's."}], "members": [{"member": "Cl₂", "note": "No path was found. A search for the etchant's first reaction there has a record of its own."}, {"member": "F₂", "note": "No path was found. A search for the etchant's first reaction there has a record of its own."}, {"member": "HCl", "note": "No path was found."}, {"member": "HF", "note": "Its own record lists a doubt.", "r²SCAN+rVV10": 1.61, "HSE06-D3(BJ)": 1.79, "rev-vdW-DF2": 1.5, "RPBE": 1.69, "ωB97M-V on a cluster": 1.83}, {"member": "H₂O", "note": "Its own record lists a doubt.", "r²SCAN+rVV10": 1.55, "HSE06-D3(BJ)": 1.57, "rev-vdW-DF2": 1.46, "RPBE": 1.66, "ωB97M-V on a cluster": 1.66}, {"member": "H₂O₂", "note": "No path was found. A search for the etchant's first reaction there has a record of its own."}], "agreement": {"margin": 0.03, "all methods but RPBE and ωB97M-V on a cluster": {"on_each_member's_sign": {"agree": 2, "disagree": 0}, "on_each_pair's_order": {"agree": 1, "disagree": 0}}, "all methods": {"on_each_member's_sign": {"agree": 2, "disagree": 0}, "on_each_pair's_order": {"agree": 0, "disagree": 0, "too_close_to_tell": 1}}, "HSE06-D3(BJ) against r²SCAN+rVV10": {"on_each_member's_sign": {"agree": 2, "disagree": 0}, "on_each_pair's_order": {"agree": 1, "disagree": 0}, "mean_difference": 0.1, "mean_absolute_difference_as_percent_of_the_mean_size": 6.3, "mean_absolute_difference_in_changes_between_members_as_percent_of_their_mean_size": 266.7}, "rev-vdW-DF2 against r²SCAN+rVV10": {"on_each_member's_sign": {"agree": 2, "disagree": 0}, "on_each_pair's_order": {"agree": 1, "disagree": 0}, "mean_difference": -0.1, "mean_absolute_difference_as_percent_of_the_mean_size": 6.3, "mean_absolute_difference_in_changes_between_members_as_percent_of_their_mean_size": 33.3}, "RPBE against r²SCAN+rVV10": {"on_each_member's_sign": {"agree": 2, "disagree": 0}, "on_each_pair's_order": {"agree": 0, "disagree": 0, "too_close_to_tell": 1}, "mean_difference": 0.095, "mean_absolute_difference_as_percent_of_the_mean_size": 6.0, "mean_absolute_difference_in_changes_between_members_as_percent_of_their_mean_size": 50.0}, "ωB97M-V on a cluster against r²SCAN+rVV10": {"on_each_member's_sign": {"agree": 2, "disagree": 0}, "on_each_pair's_order": {"agree": 1, "disagree": 0}, "mean_difference": 0.165, "mean_absolute_difference_as_percent_of_the_mean_size": 10.4, "mean_absolute_difference_in_changes_between_members_as_percent_of_their_mean_size": 183.3}}}, {"quantity": "the saddle's energy from the gas, in eV", "methods_and_checks": [{"for": ["Cl₂", "F₂", "HCl", "H₂O₂"], "about": "Plane-wave PAW DFT on slabs in VASP 6.6.1, with no zero-point terms. A learned potential proposed the structures, r²SCAN+rVV10 converged them, and any other method is a single point on those. Where 17 saddles from the same search were set against experiments, mostly for small molecules on silicon and metals, r²SCAN+rVV10's energy from the gas was off by 0.38 eV on average (70% of their mean size), and too low in 16. Against seven measured activation energies of eliminations from silanes, halodisilanes and germanes in the gas, r²SCAN+rVV10 with zero-point terms was off by 0.18 eV on average (8%), and missed our mark on the changes between like reactions (0.28 eV off, or about 100% of their mean size). On those molecules ωB97M-V (7%) and CCSD(T) (5%) met our marks. The highest step of one atom's removal didn't predict the measured activation energies of eight whole etches of Si and SiO₂, and missed our mark. Three of those, all by halogens or their atoms, had a stage for which no path to a stable product was found, and the other five were off by 0.8 eV on average (about 80%). These checks, and any counts of repeated searches, are from calculations in our DFT code, another code. The quickest 26 of 28 steps that were searched afresh in both codes had the same sort of outcome, though in one a search found only a part of the path. Their r²SCAN+rVV10 barriers and other energies differed by a mean 0.018 eV (under 2%), and by at most 0.05 eV but for two reaction energies (0.13 and 0.28 eV), whose searches probably found different products. The other 2 weren't compared. RPBE has no dispersion term, so can put a state that dispersion binds, as it does a large adsorbed molecule, far too high. The methods' agreement is therefore also counted without it."}, {"for": ["HF", "H₂O"], "about": "Plane-wave PAW DFT on slabs in VASP 6.6.1, with no zero-point terms. A learned potential proposed the structures, r²SCAN+rVV10 converged them, and any other method is a single point on those. Where 17 saddles from the same search were set against experiments, mostly for small molecules on silicon and metals, r²SCAN+rVV10's energy from the gas was off by 0.38 eV on average (70% of their mean size), and too low in 16. Against seven measured activation energies of eliminations from silanes, halodisilanes and germanes in the gas, r²SCAN+rVV10 with zero-point terms was off by 0.18 eV on average (8%), and missed our mark on the changes between like reactions (0.28 eV off, or about 100% of their mean size). On those molecules ωB97M-V (7%) and CCSD(T) (5%) met our marks. The highest step of one atom's removal didn't predict the measured activation energies of eight whole etches of Si and SiO₂, and missed our mark. Three of those, all by halogens or their atoms, had a stage for which no path to a stable product was found, and the other five were off by 0.8 eV on average (about 80%). These checks, and any counts of repeated searches, are from calculations in our DFT code, another code. The quickest 26 of 28 steps that were searched afresh in both codes had the same sort of outcome, though in one a search found only a part of the path. Their r²SCAN+rVV10 barriers and other energies differed by a mean 0.018 eV (under 2%), and by at most 0.05 eV but for two reaction energies (0.13 and 0.28 eV), whose searches probably found different products. The other 2 weren't compared. RPBE has no dispersion term, so can put a state that dispersion binds, as it does a large adsorbed molecule, far too high. The methods' agreement is therefore also counted without it. A value “on a cluster” is a hybrid's on the slab, corrected to the named method on a cluster that is cut from it, and so isn't independent of that hybrid's."}], "members": [{"member": "Cl₂", "note": "No path was found. A search for the etchant's first reaction there has a record of its own."}, {"member": "F₂", "note": "No path was found. A search for the etchant's first reaction there has a record of its own."}, {"member": "HCl", "note": "No path was found."}, {"member": "HF", "note": "Its own record lists a doubt.", "r²SCAN+rVV10": 1.37, "HSE06-D3(BJ)": 1.6, "rev-vdW-DF2": 1.29, "RPBE": 1.69, "ωB97M-V on a cluster": 1.64}, {"member": "H₂O", "note": "Its own record lists a doubt.", "r²SCAN+rVV10": 1.29, "HSE06-D3(BJ)": 1.33, "rev-vdW-DF2": 1.24, "RPBE": 1.66, "ωB97M-V on a cluster": 1.4}, {"member": "H₂O₂", "note": "No path was found. A search for the etchant's first reaction there has a record of its own."}], "agreement": {"margin": 0.03, "all methods but RPBE and ωB97M-V on a cluster": {"on_each_member's_sign": {"agree": 2, "disagree": 0}, "on_each_pair's_order": {"agree": 1, "disagree": 0}}, "all methods": {"on_each_member's_sign": {"agree": 2, "disagree": 0}, "on_each_pair's_order": {"agree": 0, "disagree": 0, "too_close_to_tell": 1}}, "HSE06-D3(BJ) against r²SCAN+rVV10": {"on_each_member's_sign": {"agree": 2, "disagree": 0}, "on_each_pair's_order": {"agree": 1, "disagree": 0}, "mean_difference": 0.135, "mean_absolute_difference_as_percent_of_the_mean_size": 10.2, "mean_absolute_difference_in_changes_between_members_as_percent_of_their_mean_size": 237.5}, "rev-vdW-DF2 against r²SCAN+rVV10": {"on_each_member's_sign": {"agree": 2, "disagree": 0}, "on_each_pair's_order": {"agree": 1, "disagree": 0}, "mean_difference": -0.065, "mean_absolute_difference_as_percent_of_the_mean_size": 4.9, "mean_absolute_difference_in_changes_between_members_as_percent_of_their_mean_size": 37.5}, "RPBE against r²SCAN+rVV10": {"on_each_member's_sign": {"agree": 2, "disagree": 0}, "on_each_pair's_order": {"agree": 0, "disagree": 0, "too_close_to_tell": 1}, "mean_difference": 0.345, "mean_absolute_difference_as_percent_of_the_mean_size": 25.9, "mean_absolute_difference_in_changes_between_members_as_percent_of_their_mean_size": 62.5}, "ωB97M-V on a cluster against r²SCAN+rVV10": {"on_each_member's_sign": {"agree": 2, "disagree": 0}, "on_each_pair's_order": {"agree": 1, "disagree": 0}, "mean_difference": 0.19, "mean_absolute_difference_as_percent_of_the_mean_size": 14.3, "mean_absolute_difference_in_changes_between_members_as_percent_of_their_mean_size": 200.0}}}, {"quantity": "the reaction energy, in eV", "methods_and_checks": [{"for": ["Cl₂", "F₂", "HCl", "H₂O₂"], "about": "Plane-wave PAW DFT on slabs in VASP 6.6.1, with no zero-point terms. A learned potential proposed the structures, r²SCAN+rVV10 converged them, and any other method is a single point on those. Where 17 saddles from the same search were set against experiments, mostly for small molecules on silicon and metals, r²SCAN+rVV10's energy from the gas was off by 0.38 eV on average (70% of their mean size), and too low in 16. Against seven measured activation energies of eliminations from silanes, halodisilanes and germanes in the gas, r²SCAN+rVV10 with zero-point terms was off by 0.18 eV on average (8%), and missed our mark on the changes between like reactions (0.28 eV off, or about 100% of their mean size). On those molecules ωB97M-V (7%) and CCSD(T) (5%) met our marks. The highest step of one atom's removal didn't predict the measured activation energies of eight whole etches of Si and SiO₂, and missed our mark. Three of those, all by halogens or their atoms, had a stage for which no path to a stable product was found, and the other five were off by 0.8 eV on average (about 80%). These checks, and any counts of repeated searches, are from calculations in our DFT code, another code. The quickest 26 of 28 steps that were searched afresh in both codes had the same sort of outcome, though in one a search found only a part of the path. Their r²SCAN+rVV10 barriers and other energies differed by a mean 0.018 eV (under 2%), and by at most 0.05 eV but for two reaction energies (0.13 and 0.28 eV), whose searches probably found different products. The other 2 weren't compared. RPBE has no dispersion term, so can put a state that dispersion binds, as it does a large adsorbed molecule, far too high. The methods' agreement is therefore also counted without it."}, {"for": ["HF", "H₂O"], "about": "Plane-wave PAW DFT on slabs in VASP 6.6.1, with no zero-point terms. A learned potential proposed the structures, r²SCAN+rVV10 converged them, and any other method is a single point on those. Where 17 saddles from the same search were set against experiments, mostly for small molecules on silicon and metals, r²SCAN+rVV10's energy from the gas was off by 0.38 eV on average (70% of their mean size), and too low in 16. Against seven measured activation energies of eliminations from silanes, halodisilanes and germanes in the gas, r²SCAN+rVV10 with zero-point terms was off by 0.18 eV on average (8%), and missed our mark on the changes between like reactions (0.28 eV off, or about 100% of their mean size). On those molecules ωB97M-V (7%) and CCSD(T) (5%) met our marks. The highest step of one atom's removal didn't predict the measured activation energies of eight whole etches of Si and SiO₂, and missed our mark. Three of those, all by halogens or their atoms, had a stage for which no path to a stable product was found, and the other five were off by 0.8 eV on average (about 80%). These checks, and any counts of repeated searches, are from calculations in our DFT code, another code. The quickest 26 of 28 steps that were searched afresh in both codes had the same sort of outcome, though in one a search found only a part of the path. Their r²SCAN+rVV10 barriers and other energies differed by a mean 0.018 eV (under 2%), and by at most 0.05 eV but for two reaction energies (0.13 and 0.28 eV), whose searches probably found different products. The other 2 weren't compared. RPBE has no dispersion term, so can put a state that dispersion binds, as it does a large adsorbed molecule, far too high. The methods' agreement is therefore also counted without it. A value “on a cluster” is a hybrid's on the slab, corrected to the named method on a cluster that is cut from it, and so isn't independent of that hybrid's."}], "members": [{"member": "Cl₂", "note": "Its own record lists a doubt. A search for the etchant's first reaction there has a record of its own.", "r²SCAN+rVV10": -2.28, "HSE06-D3(BJ)": -2.23, "rev-vdW-DF2": -2.15, "RPBE": -1.41}, {"member": "F₂", "note": "Its own record lists a doubt. A search for the etchant's first reaction there has a record of its own.", "r²SCAN+rVV10": -7.07, "HSE06-D3(BJ)": -6.83, "rev-vdW-DF2": -6.71, "RPBE": -6.18}, {"member": "HCl", "note": "Its own record lists a doubt. It's to the lowest product found. The first search's product gives -0.34 eV in r²SCAN+rVV10. ", "r²SCAN+rVV10": -0.41, "HSE06-D3(BJ)": -0.36, "rev-vdW-DF2": -0.4, "RPBE": 0.03}, {"member": "HF", "note": "Its own record lists a doubt. It's to the lowest product found. The path's own is -0.62 eV in r²SCAN+rVV10. ", "r²SCAN+rVV10": -0.74, "HSE06-D3(BJ)": -0.55, "rev-vdW-DF2": -0.65, "RPBE": -0.32}, {"member": "H₂O", "note": "Its own record lists a doubt. It's to the lowest product found. The path's own is -0.19 eV in r²SCAN+rVV10.", "r²SCAN+rVV10": -0.26, "HSE06-D3(BJ)": -0.11, "rev-vdW-DF2": -0.18, "RPBE": 0.2}, {"member": "H₂O₂", "note": "Its own record lists a doubt. A search for the etchant's first reaction there has a record of its own.", "r²SCAN+rVV10": -4.29, "HSE06-D3(BJ)": -4.1, "rev-vdW-DF2": -3.98, "RPBE": -3.3}], "agreement": {"margin": 0.03, "all methods but RPBE": {"on_each_member's_sign": {"agree": 6, "disagree": 0}, "on_each_pair's_order": {"agree": 15, "disagree": 0}}, "all methods": {"on_each_member's_sign": {"agree": 4, "disagree": 1, "too_close_to_tell": 1}, "on_each_pair's_order": {"agree": 15, "disagree": 0}}, "HSE06-D3(BJ) against r²SCAN+rVV10": {"on_each_member's_sign": {"agree": 6, "disagree": 0}, "on_each_pair's_order": {"agree": 15, "disagree": 0}, "mean_difference": 0.145, "mean_absolute_difference_as_percent_of_the_mean_size": 5.8, "mean_absolute_difference_in_changes_between_members_as_percent_of_their_mean_size": 3.0}, "rev-vdW-DF2 against r²SCAN+rVV10": {"on_each_member's_sign": {"agree": 6, "disagree": 0}, "on_each_pair's_order": {"agree": 15, "disagree": 0}, "mean_difference": 0.163, "mean_absolute_difference_as_percent_of_the_mean_size": 6.5, "mean_absolute_difference_in_changes_between_members_as_percent_of_their_mean_size": 5.3}, "RPBE against r²SCAN+rVV10": {"on_each_member's_sign": {"agree": 4, "disagree": 1, "too_close_to_tell": 1}, "on_each_pair's_order": {"agree": 15, "disagree": 0}, "mean_difference": 0.678, "mean_absolute_difference_as_percent_of_the_mean_size": 27.0, "mean_absolute_difference_in_changes_between_members_as_percent_of_their_mean_size": 9.8}}}, {"quantity": "the adsorption energy, in eV", "methods_and_checks": [{"for": ["HCl"], "about": "Plane-wave PAW DFT on slabs in VASP 6.6.1, with no zero-point terms. A learned potential proposed the structures, r²SCAN+rVV10 converged them, and any other method is a single point on those. Where 17 saddles from the same search were set against experiments, mostly for small molecules on silicon and metals, r²SCAN+rVV10's energy from the gas was off by 0.38 eV on average (70% of their mean size), and too low in 16. Against seven measured activation energies of eliminations from silanes, halodisilanes and germanes in the gas, r²SCAN+rVV10 with zero-point terms was off by 0.18 eV on average (8%), and missed our mark on the changes between like reactions (0.28 eV off, or about 100% of their mean size). On those molecules ωB97M-V (7%) and CCSD(T) (5%) met our marks. The highest step of one atom's removal didn't predict the measured activation energies of eight whole etches of Si and SiO₂, and missed our mark. Three of those, all by halogens or their atoms, had a stage for which no path to a stable product was found, and the other five were off by 0.8 eV on average (about 80%). These checks, and any counts of repeated searches, are from calculations in our DFT code, another code. The quickest 26 of 28 steps that were searched afresh in both codes had the same sort of outcome, though in one a search found only a part of the path. Their r²SCAN+rVV10 barriers and other energies differed by a mean 0.018 eV (under 2%), and by at most 0.05 eV but for two reaction energies (0.13 and 0.28 eV), whose searches probably found different products. The other 2 weren't compared. RPBE has no dispersion term, so can put a state that dispersion binds, as it does a large adsorbed molecule, far too high. The methods' agreement is therefore also counted without it."}, {"for": ["HF", "H₂O"], "about": "Plane-wave PAW DFT on slabs in VASP 6.6.1, with no zero-point terms. A learned potential proposed the structures, r²SCAN+rVV10 converged them, and any other method is a single point on those. Where 17 saddles from the same search were set against experiments, mostly for small molecules on silicon and metals, r²SCAN+rVV10's energy from the gas was off by 0.38 eV on average (70% of their mean size), and too low in 16. Against seven measured activation energies of eliminations from silanes, halodisilanes and germanes in the gas, r²SCAN+rVV10 with zero-point terms was off by 0.18 eV on average (8%), and missed our mark on the changes between like reactions (0.28 eV off, or about 100% of their mean size). On those molecules ωB97M-V (7%) and CCSD(T) (5%) met our marks. The highest step of one atom's removal didn't predict the measured activation energies of eight whole etches of Si and SiO₂, and missed our mark. Three of those, all by halogens or their atoms, had a stage for which no path to a stable product was found, and the other five were off by 0.8 eV on average (about 80%). These checks, and any counts of repeated searches, are from calculations in our DFT code, another code. The quickest 26 of 28 steps that were searched afresh in both codes had the same sort of outcome, though in one a search found only a part of the path. Their r²SCAN+rVV10 barriers and other energies differed by a mean 0.018 eV (under 2%), and by at most 0.05 eV but for two reaction energies (0.13 and 0.28 eV), whose searches probably found different products. The other 2 weren't compared. RPBE has no dispersion term, so can put a state that dispersion binds, as it does a large adsorbed molecule, far too high. The methods' agreement is therefore also counted without it. A value “on a cluster” is a hybrid's on the slab, corrected to the named method on a cluster that is cut from it, and so isn't independent of that hybrid's."}], "members": [{"member": "HCl", "note": "Its own record lists a doubt.", "r²SCAN+rVV10": -0.18, "HSE06-D3(BJ)": -0.23, "rev-vdW-DF2": -0.18, "RPBE": 0.12}, {"member": "HF", "note": "Its own record lists a doubt.", "r²SCAN+rVV10": -0.24, "HSE06-D3(BJ)": -0.19, "rev-vdW-DF2": -0.2, "RPBE": 0.03, "ωB97M-V on a cluster": -0.19}, {"member": "H₂O", "note": "Its own record lists a doubt.", "r²SCAN+rVV10": -0.26, "HSE06-D3(BJ)": -0.24, "rev-vdW-DF2": -0.22, "RPBE": 0.13, "ωB97M-V on a cluster": -0.26}], "agreement": {"margin": 0.03, "all methods but RPBE and ωB97M-V on a cluster": {"on_each_member's_sign": {"agree": 3, "disagree": 0}, "on_each_pair's_order": {"agree": 0, "disagree": 1, "too_close_to_tell": 2}}, "all methods": {"on_each_member's_sign": {"agree": 0, "disagree": 2, "too_close_to_tell": 1}, "on_each_pair's_order": {"agree": 0, "disagree": 2, "too_close_to_tell": 1}}, "HSE06-D3(BJ) against r²SCAN+rVV10": {"on_each_member's_sign": {"agree": 3, "disagree": 0}, "on_each_pair's_order": {"agree": 0, "disagree": 1, "too_close_to_tell": 2}, "mean_difference": 0.00667, "mean_absolute_difference_as_percent_of_the_mean_size": 17.6, "mean_absolute_difference_in_changes_between_members_as_percent_of_their_mean_size": 125.0}, "rev-vdW-DF2 against r²SCAN+rVV10": {"on_each_member's_sign": {"agree": 3, "disagree": 0}, "on_each_pair's_order": {"agree": 1, "disagree": 0, "too_close_to_tell": 2}, "mean_difference": 0.0267, "mean_absolute_difference_as_percent_of_the_mean_size": 11.8, "mean_absolute_difference_in_changes_between_members_as_percent_of_their_mean_size": 50.0}, "RPBE against r²SCAN+rVV10": {"on_each_member's_sign": {"agree": 0, "disagree": 2, "too_close_to_tell": 1}, "on_each_pair's_order": {"agree": 1, "disagree": 0, "too_close_to_tell": 2}, "mean_difference": 0.32, "mean_absolute_difference_as_percent_of_the_mean_size": 141.2, "mean_absolute_difference_in_changes_between_members_as_percent_of_their_mean_size": 150.0}, "ωB97M-V on a cluster against r²SCAN+rVV10": {"on_each_member's_sign": {"agree": 2, "disagree": 0}, "on_each_pair's_order": {"agree": 0, "disagree": 0, "too_close_to_tell": 1}, "mean_difference": 0.025, "mean_absolute_difference_as_percent_of_the_mean_size": 10.0, "mean_absolute_difference_in_changes_between_members_as_percent_of_their_mean_size": null}}}]}